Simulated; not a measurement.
{"formula": "ZnMoO4", "space_group": "P-1", "property": "the electronic and static permittivities, Born charges and optical vibrations at Γ", "method": {"name": "the dielectric response, starting from the crystal as relaxed in r²SCAN+rVV10", "program": "our DFT code", "run_in": "r²SCAN+rVV10", "as_run": ["Our DFT code calculated the response to a field by perturbation theory in r²SCAN, and the vibrations at Γ from displacements in r²SCAN+rVV10, for the relaxed crystal."], "by_quantity": ["birefringence: r²SCAN, of the electrons alone, at long wavelengths; in size", "electronic permittivity: r²SCAN", "refractive index: r²SCAN, of the electrons alone, at long wavelengths"], "in_general": "Perturbation theory gives the electronic permittivity and, except in most magnets, the Born charges. Where it can't take the ground state's functional, another stands in. Harmonic vibrations give the ions' part. Against measurements, r²SCAN's electronic permittivity was typically 5% off (HSE06's 2%), at worst 31% high or 66% low, and the top frequency 3%. Across 120 crystals, r²SCAN's static permittivity was typically 4% off below 20, and 21% above. Our DFT code gives the electrons' response and force constants. A repeat uses VASP. Our own scripts take slopes where runs give only forces or Berry phases, impose symmetry and sum rules, find the modes, and apply Gonze and Lee's formulas."}, "notes": ["Our DFT code calculated the response to a field by perturbation theory in r²SCAN, and the vibrations at Γ from displacements in r²SCAN+rVV10, for the relaxed crystal."], "structure": {"cell": {"a": 6.922, "b": 8.31, "c": 9.609, "alpha": 96.45, "beta": 107.1, "gamma": 101.52}, "sites": [["Zn", "2i", 0.0314, 0.113, 0.287], ["Zn", "2i", 0.255, 0.696, 0.9105], ["Zn", "2i", 0.4655, 0.3076, 0.5117], ["Mo", "2i", 0.0238, 0.2983, 0.6262], ["Mo", "2i", 0.2987, 0.3968, 0.1587], ["Mo", "2i", 0.4939, 0.0097, 0.243], ["O", "2i", 0.0243, 0.1247, 0.7171], ["O", "2i", 0.0476, 0.2666, 0.1414], ["O", "2i", 0.1416, 0.2741, 0.4825], ["O", "2i", 0.1556, 0.4827, 0.7545], ["O", "2i", 0.2346, 0.6977, 0.4598], ["O", "2i", 0.2503, 0.5654, 0.0748], ["O", "2i", 0.2643, 0.8651, 0.7605], ["O", "2i", 0.3387, 0.9081, 0.0669], ["O", "2i", 0.3495, 0.1353, 0.3187], ["O", "2i", 0.4377, 0.2903, 0.0708], ["O", "2i", 0.4487, 0.4744, 0.35], ["O", "2i", 0.4495, 0.1393, 0.6484]], "relaxed_in": "r²SCAN+rVV10", "starting_structure": "a measured one from the Crystallography Open Database"}, "values": {"electronic_permittivity": "3.59 (in r²SCAN)", "static_permittivity": 8.3, "refractive_index": "1.894 (in r²SCAN)", "birefringence": "0.061 (in r²SCAN)", "lowest_optical_vibration_at_Γ_in_cm⁻¹": 51, "highest_vibration_at_Γ_without_the_longitudinal_shift_in_cm⁻¹": 998, "highest_vibration_at_Γ_with_the_longitudinal_shift_in_cm⁻¹": 1007}, "notes_on_the_results": {"notes": ["Electronic permittivity ε∞, with the ions held: principal values of 3.46, 3.61 and 3.69, with a mean of 3.59. Well below the gap and above the vibrations, the mean gives a refractive index of 1.894, and the birefringence is 0.061.", "Born charges in e, as means over directions, with their range over an element's sites: Zn +2.60 to +3.07, Mo +3.81 to +4.17, O −2.00 to −1.48.", "Static permittivity, with the ions free and the cell held: principal values of 7.43, 8.45 and 9.11, with a mean of 8.33. Of the 4.74 that the ions add to the mean, 0.62 comes from the vibration at 159 cm⁻¹ (kinetic energy 49% O and 46% Zn) and 0.49 from that at 163 cm⁻¹ (58% Zn and 33% O). The lowest vibration that adds 0.1 or more is at 129 cm⁻¹ (41% O, 41% Zn and 18% Mo), and adds 0.20. The polar vibrations' mean frequency, weighted by what each adds and taken over inverse squares, is 197 cm⁻¹. That leaves out those under 100 cm⁻¹, which together add only 0.09.", "Optical vibrations at Γ, without the longitudinal shift, run from 51 to 998 cm⁻¹, and number 105. The lowest one's kinetic energy is 40% O, 36% Mo and 24% Zn, and the highest one's 89% O and 11% Mo. With the field that a long polar wave brings, the highest frequency in any direction is 1007 cm⁻¹."]}, "run_times": {"this_calculation": ["Our DFT code, r²SCAN+rVV10 finite-difference Γ-point phonons with their ground state (36 atoms, 24 k-points): 28 min on 16 vCPUs (Intel Xeon).", "Our DFT code, r²SCAN DFPT permittivity and Born charges with their ground state (36 atoms, 24 k-points, further k-points of its own for the field's response): 19 s on 16 vCPUs (AMD EPYC).", "Together these used 7.5 vCPU-hours."]}}